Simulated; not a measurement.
{"material": "amorphous B₂Si₂O₇ on SiGe", "family": "amorphous insulators on silicon, germanium and other cubic channels", "design": {"channel": "SiGe", "host": "B", "guest": "Si", "share": 0.5, "nitrogen": 0}, "what": "one cell of amorphous B₂Si₂O₇", "formula": "B22O77Si22", "method": "Quenched from the melt with the learned potential PET-MAD, which also gave the vibrations, and relaxed with its cell in r²SCAN (our DFT code). The gap with vibrations is from one snapshot, so its difference from the gap at rest is noisy. A gap is at Γ. It passes over one filled level for every 20 anions, and up to as many empty ones that are spread over fewer than ten atoms. The optical permittivity is from r²SCAN in VASP.", "check_against_measurements": {"summary": "This method failed its check, against internal photoemission from one group on 12 channels and photoemission from seven groups on silicon. Between channels, a change in the insulator's conduction edge over the channel's valence edge was 0.68 eV off (root mean square), where 0.5 was allowed and predicting no change gives 0.70. A change of insulator was 0.69 eV off for electrons, against 0.64, and 0.87 for holes, against 0.92. Without silica, both were about twice as far off as predicting no change. Against internal photoemission, the conduction edges of insulators other than silica lay 0.5 eV too low on silicon, on average, and 0.5 eV too high on germanium. Barriers for holes were 0.7 eV too high on average, and Al₂O₃'s and HfO₂'s on silicon 0.9 to 2.3 eV too high. Nine of the alloy channels weren't compared, SiGe among them. The channel's gap, which the barrier for electrons subtracts, is unchecked, as are the density, the permittivity and the bonds.", "properties": {}}, "caveats": ["By our own rule, a cell is partly crystallised if its cations' strongest Bragg peak is over half a perfect crystal's. Glassy ones have 0.15 to 0.4 of it, and some lie between.", "The hybrid's gaps of these glasses can miss those of real films by about 2 eV either way. Silica's is 9.9 eV against a measured 8.9 (Afanas'ev and Stesmans, 2000)."], "quench_ps": 14.1, "partly_crystallised": false, "density_g_cm3": 1.924, "optical_permittivity_zz": 2.06, "gap_ev": {"r2scan": 6.462, "hse06": 7.563, "dielectric_dependent_pbe0": 10.736, "dielectric_dependent_pbe0_with_vibrations": 10.384}, "cations": {"B": {"anions_around": 2.955, "median_bond_angstrom": 1.365}, "Si": {"anions_around": 4.0, "median_bond_angstrom": 1.614}}, "largest_force_left_ev_angstrom": 0.047, "structure_from_learned_potential": {"lattice_angstrom": [[12.079, 0.0, 0.0], [0.0, 12.079, 0.0], [0.0, 0.0, 12.079]], "sites_fractional": [["O", 0.6003, 0.0694, 0.6678], ["B", 0.2392, 0.8004, 0.3891], ["O", 0.7014, 0.3154, 0.0565], ["O", 0.87, 0.9573, 0.8881], ["B", 0.2387, 0.518, 0.0323], ["O", 0.3787, 0.4365, 0.3089], ["B", 0.2907, 0.0191, 0.7083], ["O", 0.3176, 0.557, 0.9592], ["O", 0.123, 0.7371, 0.0594], ["B", 0.7813, 0.418, 0.6894], ["O", 0.547, 0.9108, 0.5322], ["O", 0.485, 0.875, 0.9661], ["O", 0.8739, 0.1596, 0.5272], ["O", 0.2769, 0.7857, 0.4946], ["O", 0.7024, 0.3416, 0.6555], ["O", 0.3823, 0.3082, 0.4845], ["O", 0.266, 0.5006, 0.1392], ["O", 0.002, 0.9398, 0.2849], ["Si", 0.0222, 0.8624, 0.3912], ["Si", 0.0974, 0.9265, 0.6201], ["O", 0.3172, 0.9792, 0.0537], ["O", 0.0009, 0.9526, 0.7095], ["O", 0.8229, 0.234, 0.2746], ["O", 0.5719, 0.6896, 0.0208], ["O", 0.6635, 0.8119, 0.6555], ["B", 0.8852, 0.4536, 0.869], ["Si", 0.7773, 0.4246, 0.0696], ["O", 0.0419, 0.2794, 0.5005], ["B", 0.6815, 0.8318, 0.2463], ["B", 0.5811, 0.941, 0.228], ["O", 0.0669, 0.1398, 0.3397], ["Si", 0.4012, 0.496, 0.8733], ["O", 0.7071, 0.8234, 0.4647], ["B", 0.0382, 0.7018, 0.1172], ["Si", 0.2567, 0.0881, 0.0989], ["O", 0.1335, 0.4995, 0.994], ["O", 0.3584, 0.6485, 0.2706], ["Si", 0.5678, 0.5578, 0.0396], ["O", 0.244, 0.4799, 0.4786], ["Si", 0.3045, 0.3839, 0.4067], ["O", 0.2725, 0.0671, 0.8087], ["O", 0.7899, 0.1065, 0.7102], ["O", 0.5785, 0.7432, 0.8176], ["Si", 0.1027, 0.5336, 0.8653], ["O", 0.8025, 0.4212, 0.7994], ["Si", 0.7787, 0.4943, 0.4871], ["O", 0.1285, 0.7839, 0.3683], ["B", 0.2375, 0.3644, 0.8127], ["O", 0.4166, 0.5737, 0.7668], ["B", 0.6911, 0.0564, 0.7324], ["Si", 0.4788, 0.2197, 0.4592], ["O", 0.3952, 0.9831, 0.6825], ["O", 0.9398, 0.2377, 0.6728], ["O", 0.0102, 0.3448, 0.2904], ["O", 0.711, 0.8545, 0.955], ["Si", 0.3622, 0.8601, 0.018], ["B", 0.5913, 0.7421, 0.7076], ["O", 0.8287, 0.4877, 0.6131], ["O", 0.5199, 0.4878, 0.9341], ["O", 0.277, 0.8088, 0.926], ["O", 0.9284, 0.103, 0.1685], ["O", 0.0481, 0.9411, 0.4974], ["O", 0.8356, 0.4315, 0.1891], ["B", 0.6647, 0.2196, 0.1022], ["Si", 0.1807, 0.1452, 0.8697], ["O", 0.6533, 0.4444, 0.4946], ["O", 0.7524, 0.751, 0.2727], ["O", 0.1239, 0.6655, 0.8522], ["Si", 0.7933, 0.7428, 0.4005], ["O", 0.1386, 0.7992, 0.6379], ["O", 0.3476, 0.3744, 0.8426], ["B", 0.6459, 0.3493, 0.5566], ["Si", 0.877, 0.3565, 0.2898], ["B", 0.4496, 0.5981, 0.6626], ["O", 0.9174, 0.7856, 0.4179], ["O", 0.1442, 0.0519, 0.161], ["O", 0.221, 0.1649, 0.9954], ["O", 0.0584, 0.0871, 0.8691], ["O", 0.5016, 0.0161, 0.2183], ["O", 0.7819, 0.6182, 0.4435], ["O", 0.6951, 0.9475, 0.2492], ["B", 0.8313, 0.1563, 0.1909], ["Si", 0.4742, 0.1473, 0.2095], ["O", 0.5892, 0.2603, 0.5213], ["B", 0.2886, 0.5527, 0.5512], ["Si", 0.3763, 0.5289, 0.2128], ["O", 0.9601, 0.6693, 0.1718], ["O", 0.6955, 0.5279, 0.0578], ["O", 0.4908, 0.5267, 0.1448], ["Si", 0.5895, 0.7943, 0.9408], ["O", 0.2043, 0.0064, 0.6355], ["O", 0.2088, 0.3052, 0.358], ["O", 0.399, 0.5489, 0.5739], ["O", 0.4477, 0.1016, 0.5127], ["O", 0.0684, 0.8726, 0.9], ["O", 0.1819, 0.2663, 0.8113], ["O", 0.6834, 0.993, 0.8256], ["O", 0.875, 0.4311, 0.9789], ["B", 0.6389, 0.8468, 0.5493], ["B", 0.9608, 0.2319, 0.5586], ["B", 0.3463, 0.754, 0.2303], ["Si", 0.0352, 0.0601, 0.2377], ["O", 0.4947, 0.2062, 0.3274], ["O", 0.2214, 0.6297, 0.601], ["O", 0.3629, 0.7755, 0.1214], ["O", 0.5686, 0.8257, 0.2205], ["O", 0.7402, 0.1378, 0.1261], ["O", 0.3449, 0.156, 0.1745], ["O", 0.8454, 0.4114, 0.4069], ["B", 0.2115, 0.7384, 0.5774], ["B", 0.8559, 0.1625, 0.6421], ["O", 0.5329, 0.671, 0.6404], ["O", 0.182, 0.4602, 0.7854], ["B", 0.7581, 0.936, 0.8895], ["Si", 0.1489, 0.7715, 0.929], ["Si", 0.0828, 0.2677, 0.3718], ["Si", 0.4971, 0.0149, 0.6014], ["O", 0.3072, 0.8313, 0.3037], ["Si", 0.9959, 0.9699, 0.8432], ["O", 0.5536, 0.2055, 0.1186], ["O", 0.9765, 0.5079, 0.8321]]}, "structure_after_r2scan": {"lattice_angstrom": [[11.667, -0.296, 0.142], [-0.296, 12.357, -0.068], [0.142, -0.068, 12.505]], "sites_fractional": [["O", 0.6093, 0.0895, 0.6819], ["B", 0.2381, 0.8027, 0.3817], ["O", 0.6846, 0.3266, 0.0857], ["O", 0.8723, 0.9558, 0.8821], ["B", 0.2457, 0.5143, 0.0309], ["O", 0.3857, 0.4411, 0.3017], ["B", 0.301, 0.0142, 0.7144], ["O", 0.331, 0.5495, 0.9594], ["O", 0.0882, 0.7322, 0.0427], ["B", 0.7952, 0.414, 0.6559], ["O", 0.5601, 0.9503, 0.5277], ["O", 0.4786, 0.8677, 0.9794], ["O", 0.8811, 0.1484, 0.5409], ["O", 0.2768, 0.7772, 0.4795], ["O", 0.7246, 0.3294, 0.6161], ["O", 0.4107, 0.3245, 0.4756], ["O", 0.2697, 0.499, 0.135], ["O", 0.9837, 0.9496, 0.3013], ["Si", 0.0169, 0.8741, 0.3983], ["Si", 0.1004, 0.9198, 0.6175], ["O", 0.2928, 0.9582, 0.0604], ["O", 0.9973, 0.939, 0.7036], ["O", 0.8278, 0.2632, 0.2826], ["O", 0.5834, 0.685, 0.0091], ["O", 0.6309, 0.8403, 0.6611], ["B", 0.8733, 0.4383, 0.848], ["Si", 0.78, 0.4233, 0.0644], ["O", 0.0342, 0.2858, 0.4825], ["B", 0.674, 0.8406, 0.2571], ["B", 0.5754, 0.9424, 0.2231], ["O", 0.0727, 0.1457, 0.329], ["Si", 0.4208, 0.4857, 0.8833], ["O", 0.6899, 0.8173, 0.4804], ["B", 0.0252, 0.7022, 0.125], ["Si", 0.2373, 0.0691, 0.0976], ["O", 0.1364, 0.4961, 0.9936], ["O", 0.3549, 0.6461, 0.2689], ["Si", 0.5829, 0.5605, 0.0438], ["O", 0.2583, 0.4819, 0.4737], ["Si", 0.3216, 0.3886, 0.4057], ["O", 0.2903, 0.0705, 0.8079], ["O", 0.8039, 0.1216, 0.7285], ["O", 0.5637, 0.7564, 0.8195], ["Si", 0.1075, 0.5197, 0.8675], ["O", 0.8027, 0.4195, 0.764], ["Si", 0.7939, 0.5023, 0.4639], ["O", 0.1232, 0.8021, 0.3635], ["B", 0.2473, 0.3553, 0.8242], ["O", 0.4541, 0.5564, 0.7801], ["B", 0.6986, 0.0696, 0.7451], ["Si", 0.4803, 0.2153, 0.4603], ["O", 0.4059, 0.9757, 0.687], ["O", 0.95, 0.2562, 0.6624], ["O", 0.0364, 0.3502, 0.2791], ["O", 0.7068, 0.8612, 0.9511], ["Si", 0.3491, 0.8475, 0.0245], ["B", 0.5644, 0.763, 0.7126], ["O", 0.843, 0.4887, 0.5851], ["O", 0.5375, 0.4781, 0.9489], ["O", 0.2707, 0.7946, 0.9297], ["O", 0.902, 0.1067, 0.1937], ["O", 0.0575, 0.9483, 0.5002], ["O", 0.8764, 0.4262, 0.1555], ["B", 0.643, 0.2346, 0.1328], ["Si", 0.1918, 0.1361, 0.871], ["O", 0.6757, 0.4267, 0.4616], ["O", 0.7411, 0.7631, 0.2885], ["O", 0.1241, 0.6496, 0.8495], ["Si", 0.7803, 0.7503, 0.4115], ["O", 0.1357, 0.794, 0.6217], ["O", 0.3599, 0.3668, 0.8546], ["B", 0.6707, 0.3332, 0.5195], ["Si", 0.9027, 0.3777, 0.2709], ["B", 0.4464, 0.5949, 0.6804], ["O", 0.9083, 0.7967, 0.4327], ["O", 0.1107, 0.0429, 0.1484], ["O", 0.2249, 0.1457, 0.9951], ["O", 0.0685, 0.0706, 0.86], ["O", 0.4958, 0.0109, 0.2], ["O", 0.7684, 0.6257, 0.4445], ["O", 0.6775, 0.9525, 0.2798], ["B", 0.8162, 0.1748, 0.2147], ["Si", 0.4518, 0.1323, 0.2192], ["O", 0.614, 0.2435, 0.4811], ["B", 0.291, 0.5499, 0.5547], ["Si", 0.379, 0.5313, 0.2105], ["O", 0.9685, 0.6754, 0.2042], ["O", 0.7134, 0.5346, 0.0693], ["O", 0.5003, 0.5392, 0.1473], ["Si", 0.5835, 0.7943, 0.9413], ["O", 0.2101, 0.9973, 0.6485], ["O", 0.2258, 0.2994, 0.3681], ["O", 0.3906, 0.5338, 0.6044], ["O", 0.4406, 0.1264, 0.5493], ["O", 0.0667, 0.8562, 0.8787], ["O", 0.1883, 0.2575, 0.824], ["O", 0.6835, 0.0004, 0.8293], ["O", 0.8371, 0.4074, 0.9479], ["B", 0.6264, 0.8674, 0.5545], ["B", 0.9641, 0.234, 0.5526], ["B", 0.3414, 0.7466, 0.2277], ["Si", 0.0172, 0.0623, 0.2429], ["O", 0.4602, 0.1646, 0.3431], ["O", 0.2212, 0.6295, 0.5907], ["O", 0.347, 0.7606, 0.12], ["O", 0.5744, 0.8312, 0.1965], ["O", 0.7149, 0.1566, 0.1636], ["O", 0.3202, 0.131, 0.1826], ["O", 0.8763, 0.4578, 0.37], ["B", 0.2103, 0.7339, 0.5635], ["B", 0.8662, 0.1707, 0.6508], ["O", 0.4997, 0.6912, 0.6508], ["O", 0.193, 0.4473, 0.7955], ["B", 0.7559, 0.9404, 0.8866], ["Si", 0.1372, 0.7584, 0.9209], ["Si", 0.0915, 0.2705, 0.3634], ["Si", 0.5054, 0.035, 0.6133], ["O", 0.312, 0.8272, 0.2972], ["Si", 0.9998, 0.9569, 0.8322], ["O", 0.5272, 0.218, 0.1461], ["O", 0.9789, 0.4875, 0.8341]]}, "run_times": ["r²SCAN and HSE06 on the channel's crystal in our DFT code (8 atoms): 40 s on 16 vCPUs (AMD EPYC).", "melt, quench and vibrations of the glass with PET-MAD, 6 runs (121 atoms): 1,122 to 1,188 s each on 4 vCPUs (Intel Xeon).", "r²SCAN relaxation of the glass in our DFT code, 6 runs (121 atoms): 136 to 361 s each on 16 vCPUs (AMD EPYC, Intel Xeon).", "levels of the glass in our DFT code, once with HSE06 and twice with dielectric-dependent PBE0, 6 runs (121 atoms): 180 to 384 s each on 16 vCPUs (AMD EPYC, Intel Xeon).", "melt and quench of the insulator on the channel with PET-MAD, 10 runs (247 atoms): 1,205 to 1,570 s each on 16 vCPUs (AMD EPYC, Intel Xeon).", "r²SCAN relaxation of the stack in our DFT code, 10 runs (247 atoms): 220 to 600 s each on 16 vCPUs (AMD EPYC, Intel Xeon)."]}